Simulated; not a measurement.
{"formula": "TiNbSe", "space_group": "P4/nmm", "property": "one free layer's structure and bands, and the energy to peel it off the crystal", "method": {"name": "r²SCAN+rVV10", "program": "dft", "known_error": "In our tests its exfoliation energies lay within the wide scatter of measurements for three crystals and 35% under the one measurement for a fourth, and of gapless layers only graphene has been compared, whose work function it put 0.3 eV too low."}, "notes": ["The layer's values leave out spin–orbit coupling.", "The shortest contact between the crystal's layers is Se–Se.", "The layer was relaxed with about 14 Å of vacuum between its images, keeping its symmetry, and wasn't tested for distortions or unstable vibrations. Its cell is converged to about 0.3% by its stress, with any steps made between relaxations in fixed cells.", "The space group and the ground state are the bulk crystal's, as are the sizes of the errors in the later notes, though their warnings about the method hold for the layer too."], "structure": {"free_layer": {"layer_group_in_its_standard_setting": "p4/nmm", "cell": {"a": 3.352, "b": 3.352, "gamma": 90.0}, "columns": ["element", "x", "y", "height_Å"], "atoms": [["Ti", 0.5, 0.5, -2.454], ["Ti", 0.0, 0.0, 2.454], ["Nb", 0.0, 0.0, -0.762], ["Nb", 0.5, 0.5, 0.762], ["Se", 0.0, 0.0, -3.526], ["Se", 0.5, 0.5, 3.526]], "relaxed_in": "r²SCAN+rVV10"}, "bulk_crystal": {"origin_choice": 2, "cell": {"a": 3.36, "c": 9.874}, "sites": [["Ti", "2c", 0.25, 0.25, 0.249], ["Nb", "2c", 0.25, 0.25, 0.9241], ["Se", "2c", 0.25, 0.25, 0.6449]], "relaxed_in": "r²SCAN+rVV10", "starting_structure": "a guess, made by putting other elements into another crystal's structure, and relaxing or resizing it with learned potentials"}}, "values": {"exfoliation_energy_meV_per_Å2": 30.2, "exfoliation_energy_meV_per_atom": 57, "layer_band_gap_eV": 0.0, "layer_states_at_fermi_level_per_eV_per_atom": 0.49, "layer_work_function_eV": 4.42, "layer_magnetic_order": "none", "layer_thickness_between_outermost_nuclei_Å": 7.05, "layer_strain_when_freed_percent": -0.2, "layer_spacing_in_the_crystal_Å": 9.87, "shortest_contact_between_layers_Å": 3.72}, "ground_state": {"method": "r²SCAN+rVV10", "program": "dft", "energy_above_hull_meV_per_atom": 19, "magnetic_order": "none"}, "run_times": {"this_property": ["r²SCAN+rVV10 single point, 5 runs (6 atoms): from 13 s (289 k-points, cell with vacuum) to 29 s (289 k-points, spin-polarised, cell with vacuum) on 4 vCPUs (AMD EPYC), summing to 1.7 min.", "r²SCAN+rVV10 single point (6 atoms, 2,023 k-points): 14 s on 16 vCPUs (AMD EPYC).", "r²SCAN+rVV10 relaxation in a fixed cell, 3 runs (6 atoms, 289 k-points, cell with vacuum): from 7 s to 9 s (both of those: 4 steps) on 16 vCPUs (AMD EPYC), summing to 24 s.", "r²SCAN+rVV10 single point with band energies (6 atoms, 289 k-points, bands at 120 k-points, cell with vacuum): 7 s on 16 vCPUs (AMD EPYC).", "Together these used 19 vCPU-minutes."]}}